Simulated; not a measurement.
{"material": "TiSi on diamond(111)", "family": "contacts to diamond", "design": {"semiconductor": "diamond", "face": "(111)", "contact": "TiSi", "termination": null}, "name": "TiSi on diamond(111)", "semiconductor": "diamond", "semiconductor_face": "(111)", "contact": "TiSi", "contact_structure": "FeB type", "contact_space_group": "Pnma", "spin": "none, so any magnetic order is left out", "terminating_element": null, "segregated_element": null, "method": "Periodic cells of alternating semiconductor and contact, each with two interfaces and its own orientation of the contact, which takes the strain. The learned potential PET-MAD chose each cell's endings and arrangement. Our DFT code then relaxed all but the semiconductor's middle in r²SCAN (PAW, 480 eV). A barrier joins r²SCAN's Fermi level to the bulk's HSE06 band edges through the electrostatic potential in that middle, with spin–orbit coupling in the valence edge. It and the interface energy are means of the cell's two interfaces. The interface energy is against the bulk semiconductor and the strained contact, whose strain energy is the learned potential's, at the chemical potentials given, which are in the middle of any range that is left free, and against the pure element for any added atoms. That with no reservoir has each cell at the potentials that favour it least, of those that the two crystals allow. A relaxation has settled once its forces are under 0.12 eV/Å and the next step promises under 0.03 eV, or once they are under 0.35 eV/Å and two steps have gained under 0.03 eV.", "check_against_measurements": {"summary": "This method failed its comparison with measurements on such contacts. Against published hole barriers of 38 contacts on bare or terminated diamond, it was 0.62 eV off (root mean square), and 0.31 eV too high on average. The difference between two contacts or terminations was 0.66 eV off, which ties with the 0.67 eV of predicting none. Compounds and interface energies are unchecked. That comparison came before terminated faces were made to keep their order, and a rerun of most of those cases was no better. The calculated gap is 5.30 eV, against a measured 5.47 (as quoted by Baumann and Nemanich, Journal of Applied Physics 83, 2072, 1998). So these values are this method's, and aren't known to be a real contact's.", "properties": {}}, "notes": ["with one cell, the barrier is that of the arrangement found, and another search could give a different one", "every interface is clean and at 0 K; the search lets the outer 3 to 4 Å of each crystal mix, which for a reactive metal can take up most or all of the contact, as that may be only 11 Å thick", "the search is short and can miss the lowest arrangement, and the barriers have no image lowering or band bending", "the k-mesh is shifted to leave out the zone's centre, so states at a band's very edge aren't sampled; a negative barrier means that the Fermi level lies in the band, and its size is rough", "VASP supplied the band edges' small steps from the k-mesh to the true extrema, and the spin–orbit shift"], "electron_barrier_eV": 3.91, "hole_barrier_eV": 1.39, "hse06_band_gap_eV": 5.3, "interface_energy_J_per_m2": 3.21, "interface_energy_with_no_reservoir_J_per_m2": 4.15, "values_are": "means over the cells", "cells_without_a_result": 0, "barrier_standard_error_eV": 0.14, "barrier_standard_error_is": "from the 0.14 eV by which such a contact's cells usually scatter", "chemical_potentials_against_the_elements_eV": {"C": 0.0, "Ti": -0.8, "Si": -0.8}, "cells": [{"contact_face": "(100)", "contact_strains_percent": [6.4, -5.1], "area_angstrom2": 54.9, "formula": "C180Si30Ti38", "electron_barrier_eV": 3.91, "hole_barrier_eV": 1.39, "interface_energy_J_per_m2": 3.21, "k_mesh": [6, 4, 1], "largest_force_eV_per_angstrom": 0.152, "relaxation_settled": true, "thickest_mixed_layer_angstrom": 0.0, "contact_atoms": 68, "contact_atoms_over_3.6_angstrom_from_the_semiconductors": 48, "structure_from_the_learned_potential": {"lattice_angstrom": [[-5.035, 0.0, 0.0], [-1.259, -10.902, 0.0], [-0.006, 4.154, 37.439]], "species": ["Ti", "Ti", "Ti", "Si", "Si", "Si", "Si", "Si", "Si", "Ti", "Ti", "Ti", "Ti", "Ti", "Ti", "Ti", "C", "C", "C", "C", "C", "C", "C", "C", "C", "C", "C", "C", "C", "C", "C", "C", "C", "C", "C", "C", "C", "C", "C", "C", "C", "C", "C", "C", "C", "C", "C", "C", "C", "C", "C", "C", "C", "C", "C", "C", "C", "C", "C", "C", "C", "C", "C", "C", "C", "C", "C", "C", "C", "C", "C", "C", "C", "C", "C", "C", "C", "C", "C", "C", "C", "C", "C", "C", "C", "C", "C", "C", "C", "C", "C", "C", "C", "C", "C", "C", "C", "C", "C", "C", "C", "C", "C", "C", "C", "C", "C", "C", "C", "C", "C", "C", "C", "C", "C", "C", "C", "C", "C", "C", "C", "C", "C", "C", "C", "C", "C", "C", "C", "C", "C", "C", "C", "C", "C", "C", "C", "C", "C", "C", "C", "C", "C", "C", "C", "C", "C", "C", "C", "C", "C", "C", "C", "C", "C", "C", "C", "C", "C", "C", "C", "C", "C", "C", "C", "C", "C", "C", "C", "C", "C", "C", "C", "C", "C", "C", "C", "C", "C", "C", "C", "C", "C", "C", "C", "C", "C", "C", "C", "C", "C", "C", "C", "C", "C", "C", "Ti", "Ti", "Ti", "Ti", "Ti", "Ti", "Ti", "Si", "Si", "Si", "Si", "Si", "Si", "Ti", "Ti", "Ti", "Ti", "Ti", "Ti", "Si", "Si", "Si", "Si", "Si", "Si", "Ti", "Ti", "Ti", "Ti", "Ti", "Ti", "Si", "Si", "Si", "Si", "Si", "Si", "Ti", "Ti", "Ti", "Ti", "Ti", "Ti", "Si", "Si", "Si", "Si", "Si", "Si", "Ti", "Ti", "Ti"], "cartesian_positions_angstrom": [[-3.806, -3.385, -13.348], [-4.858, -10.549, -13.276], [-4.121, -6.912, -13.265], [-1.149, -3.422, -12.438], [-2.251, -10.634, -12.422], [-1.452, -7.06, -12.374], [-2.538, -1.549, -12.096], [-2.811, -5.117, -11.792], [-3.625, -8.841, -11.615], [-4.954, -1.587, -11.051], [-4.974, -4.504, -10.368], [-1.195, -9.546, -10.347], [-5.018, -7.177, -10.202], [-2.528, -3.078, -10.178], [-2.457, -0.099, -10.107], [-2.555, -6.954, -10.109], [-5.026, -1.466, -8.554], [-5.03, -10.174, -8.508], [-2.5, -10.159, -8.507], [-2.516, -1.489, -8.48], [-1.243, -3.663, -8.485], [-3.794, -3.666, -8.484], [-1.255, -7.992, -8.487], [-3.777, -7.958, -8.462], [-5.04, -5.801, -8.454], [-2.515, -5.802, -8.4], [-1.235, -0.747, -8.03], [-3.783, -0.75, -8.024], [-3.77, -9.428, -8.019], [-1.25, -9.456, -8.017], [-5.034, -2.909, -8.018], [-2.519, -2.923, -7.99], [-5.036, -7.253, -7.963], [-1.259, -5.088, -7.953], [-3.776, -5.092, -7.948], [-2.515, -7.261, -7.94], [-3.774, -0.728, -6.437], [-5.037, -2.906, -6.432], [-1.262, -0.724, -6.439], [-1.261, -9.452, -6.43], [-2.515, -2.91, -6.426], [-3.769, -9.446, -6.436], [-5.036, -7.265, -6.406], [-3.779, -5.076, -6.396], [-1.253, -5.081, -6.397], [-2.515, -7.263, -6.396], [-2.519, 0.003, -5.932], [-5.036, -8.725, -5.925], [0.002, -0.004, -5.934], [-2.516, -8.717, -5.911], [-3.781, -2.178, -5.922], [-1.254, -2.174, -5.923], [-3.781, -6.533, -5.897], [-1.256, -6.538, -5.895], [-2.515, -4.353, -5.892], [-5.034, -4.352, -5.892], [-2.518, -0.0, -4.374], [-2.517, -8.72, -4.368], [-5.036, -8.722, -4.372], [-1.257, -10.895, -4.378], [-3.773, -2.178, -4.368], [-1.258, -2.178, -4.37], [-3.782, -6.543, -4.362], [-2.515, -4.356, -4.352], [-1.261, -6.541, -4.358], [-5.037, -4.348, -4.357], [-5.035, -1.449, -3.858], [-2.514, -1.451, -3.86], [-5.033, -10.175, -3.859], [-1.259, -7.997, -3.853], [-2.519, -10.173, -3.86], [-3.776, -7.995, -3.852], [-5.036, -5.808, -3.848], [-2.524, -5.816, -3.85], [-3.776, -3.632, -3.848], [-1.258, -3.628, -3.848], [-5.036, -1.454, -2.313], [-2.518, -1.454, -2.313], [-5.036, -10.175, -2.313], [-1.259, -7.995, -2.313], [-2.518, -10.175, -2.313], [-3.777, -7.995, -2.313], [-5.036, -5.814, -2.313], [-2.518, -5.814, -2.313], [-3.777, -3.634, -2.313], [-1.259, -3.634, -2.313], [-3.777, -0.727, -1.799], [-1.259, -0.727, -1.799], [-3.777, -9.448, -1.799], [-5.036, -7.268, -1.799], [-1.259, -9.448, -1.799], [-2.518, -7.268, -1.799], [-3.777, -5.088, -1.799], [-1.259, -5.088, -1.799], [-2.518, -2.907, -1.799], [-5.036, -2.907, -1.799], [-3.777, -0.727, -0.257], [-1.259, -0.727, -0.257], [-3.777, -9.448, -0.257], [-5.036, -7.268, -0.257], [-1.259, -9.448, -0.257], [-2.518, -7.268, -0.257], [-3.777, -5.088, -0.257], [-1.259, -5.088, -0.257], [-2.518, -2.907, -0.257], [-5.036, -2.907, -0.257], [-3.777, -10.902, 0.257], [-1.259, -10.902, 0.257], [-2.518, -8.722, 0.257], [-3.777, -6.541, 0.257], [-5.036, -8.722, 0.257], [-1.259, -6.541, 0.257], [-2.518, -4.361, 0.257], [-5.036, -4.361, 0.257], [-1.259, -2.18, 0.257], [-3.777, -2.18, 0.257], [-3.777, -10.902, 1.799], [-1.259, -10.902, 1.799], [-2.518, -8.722, 1.799], [-3.777, -6.541, 1.799], [-5.036, -8.722, 1.799], [-1.259, -6.541, 1.799], [-2.518, -4.361, 1.799], [-5.036, -4.361, 1.799], [-1.259, -2.18, 1.799], [-3.777, -2.18, 1.799], [-2.518, -10.175, 2.313], [-5.036, -10.175, 2.313], [-1.259, -7.995, 2.313], [-2.518, -5.814, 2.313], [-3.777, -7.995, 2.313], [-5.036, -5.814, 2.313], [-1.259, -3.634, 2.313], [-3.777, -3.634, 2.313], [-5.036, -1.454, 2.313], [-2.518, -1.454, 2.313], [-2.522, -10.175, 3.858], [-5.03, -10.186, 3.858], [-1.257, -8.006, 3.848], [-2.52, -5.824, 3.853], [-3.775, -7.996, 3.853], [-5.03, -5.816, 3.85], [-1.258, -3.64, 3.851], [-3.777, -3.634, 3.853], [-5.039, -1.457, 3.858], [-2.518, -1.456, 3.853], [-2.513, -7.281, 4.362], [-3.773, -5.087, 4.362], [-5.037, -7.276, 4.355], [-1.258, -5.093, 4.354], [-5.036, -2.91, 4.367], [-1.256, -9.46, 4.366], [-2.516, -2.906, 4.365], [-3.778, -9.448, 4.368], [-3.777, -0.734, 4.372], [-1.262, -0.725, 4.374], [-2.518, -7.283, 5.9], [-3.772, -5.082, 5.895], [-1.258, -5.111, 5.89], [-5.028, -7.274, 5.889], [-2.524, -2.906, 5.912], [-5.034, -2.906, 5.921], [-1.254, -9.465, 5.917], [-3.784, -9.447, 5.918], [-3.77, -0.726, 5.923], [-1.27, -0.741, 5.931], [-2.508, -4.365, 6.394], [-1.252, -6.563, 6.395], [-5.04, -4.373, 6.4], [-3.776, -6.541, 6.39], [-2.514, -8.732, 6.42], [-3.778, -2.175, 6.431], [-1.264, -2.194, 6.439], [-5.042, -8.723, 6.423], [-6.3, -10.916, 6.433], [-3.775, -10.894, 6.436], [-2.515, -4.379, 7.934], [-1.255, -6.545, 7.945], [-5.037, -4.383, 7.959], [-3.771, -6.541, 7.946], [-2.516, -8.714, 7.987], [-3.787, -2.186, 8.016], [-1.27, -2.21, 8.02], [-5.035, -8.731, 8.011], [-6.29, -10.886, 8.022], [-3.802, -10.888, 8.027], [-2.515, -5.833, 8.393], [-5.029, -5.833, 8.452], [-1.26, -3.682, 8.458], [-3.774, -3.651, 8.479], [-1.238, -7.972, 8.482], [-2.524, -10.148, 8.482], [-3.793, -7.971, 8.479], [-2.54, -1.474, 8.504], [-5.04, -1.463, 8.502], [-5.047, -10.172, 8.55], [-2.481, -4.686, 10.103], [-1.31, -0.655, 10.11], [-2.5, -8.559, 10.172], [-5.05, -4.443, 10.195], [-3.832, -2.089, 10.346], [-5.083, -7.11, 10.393], [-5.112, -10.048, 11.042], [-1.42, -2.803, 11.623], [-2.23, -6.525, 11.79], [-2.492, -10.09, 12.09], [-3.588, -4.586, 12.367], [-2.782, -1.001, 12.417], [-3.88, -8.224, 12.437], [-0.918, -4.736, 13.257], [-0.175, -1.093, 13.269], [-1.225, -8.257, 13.34], [-3.93, -10.142, 14.297], [-3.018, -2.857, 14.238], [-3.495, -6.497, 14.3], [-1.473, -10.098, 15.121], [-0.609, -2.822, 15.082], [-1.055, -6.435, 15.144], [-3.972, -1.044, 15.727], [-4.422, -4.666, 15.714], [-4.843, -8.298, 15.74], [-1.541, -1.0, 16.587], [-1.988, -4.602, 16.582], [-2.404, -8.255, 16.593], [-5.12, -10.075, 17.546], [-4.287, -2.807, 17.541], [-4.704, -6.427, 17.55], [-2.52, -10.123, 18.416], [-1.681, -2.854, 18.419], [-2.104, -6.48, 18.415], [-2.94, -1.004, 19.018], [-3.363, -4.63, 19.014], [-3.782, -8.264, 19.018], [-0.34, -1.06, 19.882], [-0.757, -4.68, 19.89], [-1.182, -8.314, 19.886], [-3.9, -10.134, 20.84], [-3.058, -2.884, 20.851], [-3.504, -6.487, 20.845], [-1.461, -10.089, 21.694], [-0.625, -2.82, 21.72], [-1.073, -6.442, 21.704], [-3.995, -1.051, 22.29], [-4.44, -4.664, 22.348], [-4.829, -8.29, 22.311], [-1.556, -0.99, 23.129], [-2.03, -4.631, 23.188], [-2.372, -8.246, 23.136]]}, "structure_relaxed_in_r2scan": {"lattice_angstrom": [[-5.035, 0.0, 0.0], [-1.259, -10.902, 0.0], [-0.05, 4.12, 37.315]], "species": ["Ti", "Ti", "Ti", "Si", "Si", "Si", "Si", "Si", "Si", "Ti", "Ti", "Ti", "Ti", "Ti", "Ti", "Ti", "C", "C", "C", "C", "C", "C", "C", "C", "C", "C", "C", "C", "C", "C", "C", "C", "C", "C", "C", "C", "C", "C", "C", "C", "C", "C", "C", "C", "C", "C", "C", "C", "C", "C", "C", "C", "C", "C", "C", "C", "C", "C", "C", "C", "C", "C", "C", "C", "C", "C", "C", "C", "C", "C", "C", "C", "C", "C", "C", "C", "C", "C", "C", "C", "C", "C", "C", "C", "C", "C", "C", "C", "C", "C", "C", "C", "C", "C", "C", "C", "C", "C", "C", "C", "C", "C", "C", "C", "C", "C", "C", "C", "C", "C", "C", "C", "C", "C", "C", "C", "C", "C", "C", "C", "C", "C", "C", "C", "C", "C", "C", "C", "C", "C", "C", "C", "C", "C", "C", "C", "C", "C", "C", "C", "C", "C", "C", "C", "C", "C", "C", "C", "C", "C", "C", "C", "C", "C", "C", "C", "C", "C", "C", "C", "C", "C", "C", "C", "C", "C", "C", "C", "C", "C", "C", "C", "C", "C", "C", "C", "C", "C", "C", "C", "C", "C", "C", "C", "C", "C", "C", "C", "C", "C", "C", "C", "C", "C", "C", "C", "Ti", "Ti", "Ti", "Ti", "Ti", "Ti", "Ti", "Si", "Si", "Si", "Si", "Si", "Si", "Ti", "Ti", "Ti", "Ti", "Ti", "Ti", "Si", "Si", "Si", "Si", "Si", "Si", "Ti", "Ti", "Ti", "Ti", "Ti", "Ti", "Si", "Si", "Si", "Si", "Si", "Si", "Ti", "Ti", "Ti", "Ti", "Ti", "Ti", "Si", "Si", "Si", "Si", "Si", "Si", "Ti", "Ti", "Ti"], "cartesian_positions_angstrom": [[-3.808, -3.342, -13.345], [-4.819, -10.561, -13.271], [-4.056, -6.86, -13.267], [-1.172, -3.363, -12.457], [-2.224, -10.676, -12.415], [-1.373, -6.978, -12.353], [-2.567, -1.539, -12.041], [-2.779, -5.096, -11.79], [-3.513, -8.83, -11.71], [-4.979, -1.621, -10.955], [-5.085, -4.703, -10.543], [-1.228, -9.581, -10.372], [-4.966, -7.305, -10.22], [-2.546, -3.104, -10.156], [-2.472, -0.014, -10.132], [-2.521, -6.962, -10.108], [-5.035, -1.457, -8.543], [-5.033, -10.176, -8.494], [-2.508, -10.172, -8.488], [-2.52, -1.471, -8.478], [-1.236, -3.653, -8.493], [-3.816, -3.658, -8.492], [-1.258, -7.996, -8.489], [-3.77, -7.968, -8.45], [-5.038, -5.812, -8.478], [-2.519, -5.794, -8.398], [-1.243, -0.742, -8.015], [-3.79, -0.741, -8.013], [-3.771, -9.43, -8.008], [-1.256, -9.454, -8.004], [-5.04, -2.901, -8.013], [-2.52, -2.918, -8.003], [-5.032, -7.259, -7.966], [-1.259, -5.092, -7.974], [-3.783, -5.093, -7.971], [-2.518, -7.258, -7.94], [-3.775, -0.729, -6.436], [-5.038, -2.905, -6.436], [-1.26, -0.73, -6.437], [-1.257, -9.454, -6.425], [-2.521, -2.916, -6.429], [-3.774, -9.45, -6.429], [-5.039, -7.268, -6.408], [-3.784, -5.084, -6.407], [-1.254, -5.085, -6.409], [-2.512, -7.269, -6.396], [-2.516, -0.002, -5.926], [-5.034, -8.726, -5.919], [0.0, -0.006, -5.927], [-2.515, -8.727, -5.913], [-3.78, -2.18, -5.928], [-1.258, -2.181, -5.929], [-3.778, -6.539, -5.904], [-1.256, -6.54, -5.901], [-2.518, -4.364, -5.912], [-5.038, -4.356, -5.906], [-2.519, -0.003, -4.374], [-2.516, -8.727, -4.365], [-5.035, -8.722, -4.369], [-1.258, -10.903, -4.374], [-3.777, -2.179, -4.375], [-1.262, -2.182, -4.375], [-3.777, -6.54, -4.362], [-2.519, -4.36, -4.365], [-1.255, -6.541, -4.361], [-5.035, -4.356, -4.365], [-5.037, -1.453, -3.862], [-2.518, -1.456, -3.859], [-5.035, -10.175, -3.859], [-1.258, -7.996, -3.854], [-2.518, -10.18, -3.857], [-3.776, -7.995, -3.856], [-5.035, -5.811, -3.851], [-2.515, -5.815, -3.853], [-3.775, -3.631, -3.854], [-1.261, -3.634, -3.854], [-5.036, -1.454, -2.313], [-2.518, -1.454, -2.313], [-5.036, -10.175, -2.313], [-1.259, -7.995, -2.313], [-2.518, -10.175, -2.313], [-3.777, -7.995, -2.313], [-5.036, -5.814, -2.313], [-2.518, -5.814, -2.313], [-3.777, -3.634, -2.313], [-1.259, -3.634, -2.313], [-3.777, -0.727, -1.799], [-1.259, -0.727, -1.799], [-3.777, -9.448, -1.799], [-5.036, -7.268, -1.799], [-1.259, -9.448, -1.799], [-2.518, -7.268, -1.799], [-3.777, -5.088, -1.799], [-1.259, -5.088, -1.799], [-2.518, -2.907, -1.799], [-5.036, -2.907, -1.799], [-3.777, -0.727, -0.257], [-1.259, -0.727, -0.257], [-3.777, -9.448, -0.257], [-5.036, -7.268, -0.257], [-1.259, -9.448, -0.257], [-2.518, -7.268, -0.257], [-3.777, -5.088, -0.257], [-1.259, -5.088, -0.257], [-2.518, -2.907, -0.257], [-5.036, -2.907, -0.257], [-3.777, -10.902, 0.257], [-1.259, -10.902, 0.257], [-2.518, -8.722, 0.257], [-3.777, -6.541, 0.257], [-5.036, -8.722, 0.257], [-1.259, -6.541, 0.257], [-2.518, -4.361, 0.257], [-5.036, -4.361, 0.257], [-1.259, -2.18, 0.257], [-3.777, -2.18, 0.257], [-3.777, -10.902, 1.799], [-1.259, -10.902, 1.799], [-2.518, -8.722, 1.799], [-3.777, -6.541, 1.799], [-5.036, -8.722, 1.799], [-1.259, -6.541, 1.799], [-2.518, -4.361, 1.799], [-5.036, -4.361, 1.799], [-1.259, -2.18, 1.799], [-3.777, -2.18, 1.799], [-2.518, -10.175, 2.313], [-5.036, -10.175, 2.313], [-1.259, -7.995, 2.313], [-2.518, -5.814, 2.313], [-3.777, -7.995, 2.313], [-5.036, -5.814, 2.313], [-1.259, -3.634, 2.313], [-3.777, -3.634, 2.313], [-5.036, -1.454, 2.313], [-2.518, -1.454, 2.313], [-2.518, -10.173, 3.859], [-5.035, -10.176, 3.862], [-1.26, -7.997, 3.854], [-2.518, -5.814, 3.853], [-3.776, -7.994, 3.854], [-5.036, -5.817, 3.851], [-1.26, -3.632, 3.855], [-3.777, -3.634, 3.855], [-5.037, -1.455, 3.859], [-2.517, -1.452, 3.858], [-2.517, -7.269, 4.366], [-3.779, -5.09, 4.36], [-5.036, -7.272, 4.364], [-1.258, -5.087, 4.361], [-5.036, -2.908, 4.371], [-1.259, -9.449, 4.374], [-2.52, -2.904, 4.368], [-3.775, -9.445, 4.373], [-3.777, -0.727, 4.372], [-1.258, -0.724, 4.373], [-2.518, -7.268, 5.912], [-3.779, -5.091, 5.901], [-1.257, -5.091, 5.904], [-5.033, -7.272, 5.905], [-2.521, -2.902, 5.916], [-5.036, -2.903, 5.921], [-1.255, -9.451, 5.928], [-3.778, -9.446, 5.928], [-3.777, -0.718, 5.925], [-1.26, -0.724, 5.924], [-2.524, -4.361, 6.395], [-1.253, -6.546, 6.407], [-5.032, -4.362, 6.406], [-3.781, -6.545, 6.408], [-2.513, -8.715, 6.428], [-3.779, -2.173, 6.425], [-1.261, -2.178, 6.428], [-5.034, -8.723, 6.434], [-6.296, -10.902, 6.437], [-3.775, -10.898, 6.435], [-2.518, -4.371, 7.939], [-1.253, -6.537, 7.97], [-5.038, -4.37, 7.964], [-3.776, -6.536, 7.974], [-2.515, -8.71, 8.002], [-3.778, -2.175, 8.004], [-1.263, -2.2, 8.008], [-5.03, -8.727, 8.012], [-6.28, -10.887, 8.014], [-3.792, -10.888, 8.014], [-2.516, -5.835, 8.397], [-5.034, -5.817, 8.477], [-1.265, -3.662, 8.449], [-3.777, -3.632, 8.489], [-1.218, -7.972, 8.492], [-2.516, -10.158, 8.478], [-3.8, -7.974, 8.493], [-2.526, -1.457, 8.488], [-5.037, -1.454, 8.493], [-5.035, -10.171, 8.542], [-2.514, -4.667, 10.107], [-1.302, -0.714, 10.133], [-2.488, -8.525, 10.157], [-5.104, -4.325, 10.22], [-3.804, -2.048, 10.372], [-4.982, -6.929, 10.54], [-5.088, -10.01, 10.956], [-1.519, -2.8, 11.712], [-2.251, -6.532, 11.791], [-2.465, -10.09, 12.042], [-3.659, -4.65, 12.354], [-2.809, -0.954, 12.418], [-3.86, -8.266, 12.458], [-0.975, -4.769, 13.271], [-0.213, -1.068, 13.275], [-1.223, -8.286, 13.348], [-3.911, -10.14, 14.293], [-3.035, -2.858, 14.196], [-3.525, -6.518, 14.285], [-1.474, -10.101, 15.125], [-0.634, -2.834, 15.06], [-1.091, -6.465, 15.138], [-3.974, -1.047, 15.695], [-4.451, -4.675, 15.681], [-4.859, -8.308, 15.722], [-1.55, -1.008, 16.545], [-2.02, -4.619, 16.541], [-2.42, -8.26, 16.56], [-5.137, -10.091, 17.519], [-4.3, -2.82, 17.5], [-4.732, -6.434, 17.52], [-2.537, -10.132, 18.372], [-1.692, -2.865, 18.364], [-2.128, -6.485, 18.372], [-2.951, -1.024, 18.948], [-3.387, -4.644, 18.956], [-3.801, -8.278, 18.948], [-0.347, -1.075, 19.8], [-0.779, -4.689, 19.819], [-1.201, -8.32, 19.8], [-3.918, -10.15, 20.76], [-3.059, -2.89, 20.779], [-3.529, -6.501, 20.775], [-1.479, -10.102, 21.597], [-0.628, -2.833, 21.638], [-1.105, -6.462, 21.624], [-3.988, -1.044, 22.181], [-4.446, -4.675, 22.26], [-4.865, -8.31, 22.194], [-1.554, -0.991, 23.033], [-2.045, -4.652, 23.123], [-2.427, -8.271, 23.024]]}}], "notes_on_the_results": {"notes": ["the search could add or remove atoms at the chemical potentials given, as if from a reservoir, and the interface energy includes what that gained; had the two crystals been their only source, with pure elements left over, the same cells would give 4.15 J/m², or less if those elements reacted in turn"]}, "run_times": ["structure search with the learned potential PET-MAD, 2 runs (230 to 248 atoms): 1,360 to 1,653 s each on 16 vCPUs (AMD EPYC, Intel Xeon).", "r²SCAN relaxation in our DFT code (248 atoms): 886 s on 16 vCPUs (AMD EPYC).", "r²SCAN single point in our DFT code (248 atoms): 1,679 s on 16 vCPUs (AMD EPYC)."]}